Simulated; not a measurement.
{"formula": "In2Rh3O8", "space_group": "C2/m", "property": "relaxed structure and formation energy", "method": {"name": "r²SCAN", "program": "dft", "known_error": "On oxides and halides in our tests, it missed measured formation enthalpies by 0.07 eV per atom and volumes by 1% on average. Its competing phases and elements may have used any of our builds. Put on one zero, their energies agreed within 0.13 meV per atom in nine of ten, but about one magnetic run in fifty ended in another state."}, "notes": ["A learned potential took the relaxation's first steps, and DFT finished it. No distortion of lower symmetry was looked for, except any that an order of spins or orbitals brings, so the crystal may be unstable against one.", "The hull is built from a list of measured and predicted phases of these elements, in the same method. Most of those were relaxed by a learned potential and then loosely by DFT, which in a few left the potential's cell as it was.", "In our tests the cohesive energies of 22 transition metals missed by 0.4 eV per atom on average, and a compound carries its elements' errors in proportion.", "The states at the Fermi level are averaged over about 0.1 eV.", "A label such as Rh1 counts that element's sites, in the structure's order.", "The formation energy is relative to tetragonal In, fcc Rh and O₂ molecules.", "Our list of phases has no other structure of this formula, so none was compared.", "Without a U, r²SCAN can turn an insulating oxide or halide with moments into a metal.", "r²SCAN can give a metal moments that are too large, or that the real one lacks, and can choose the wrong order."], "values": {"formation_energy_eV_per_atom": -1.226, "energy_above_hull_meV_per_atom": 50, "cohesive_energy_eV_per_atom": 4.6, "band_gap_eV": 0.0, "states_at_fermi_level_per_eV_per_atom": 0.35, "unenhanced_sommerfeld_coefficient_mJ_per_K2_per_mol_of_atoms": 0.81, "density_g_per_cm3": 7.16, "volume_Å3_per_atom": 11.88, "magnetic_order": "ferromagnetic", "kind_of_order_is_decided_in_this_method": true, "net_moment_μB_per_formula_unit": 1.0, "dimensions_of_bonding": 3, "is_polar": false, "nearest_neighbours_Å": {"Rh–O": 1.99, "In–O": 2.11}, "neighbours": {"In": "6 O at 2.11 to 2.34 Å [distorted InO₆ trigonal prism]", "Rh1": "6 O (4 at 2.04 and 2 at 2.05 Å) [RhO₆ octahedron, angles 83 to 97°]", "Rh2": "6 O (2 at 1.99, 2 at 2.02 and 2 at 2.03 Å) [RhO₆ octahedron, angles 82 to 98°]", "O1": "3 Rh (2 at 2.03 and 1 at 2.05 Å) and 1 In at 2.34 Å", "O2": "2 Rh at 1.99 Å and 1 In at 2.11 Å", "O3": "2 Rh at 2.02 and 2.04 Å and 2 In at 2.17 and 2.26 Å"}, "shortest_distances_of_other_pairs_Å": {"Rh–Rh": 2.96, "In–Rh": 3.3, "In–In": 3.56}, "lowest_mixture_of_other_formulas": [{"formula": "In2O3", "space_group": "Ia-3", "share_of_atoms": 0.385, "formation_energy_eV_per_atom": -1.851, "structure_is_from": "the Materials Project"}, {"formula": "Rh2O3", "space_group": "Pbcn", "share_of_atoms": 0.385, "formation_energy_eV_per_atom": -0.894, "structure_is_from": "the Materials Project"}, {"formula": "RhO2", "space_group": "P4_2/mnm", "share_of_atoms": 0.231, "formation_energy_eV_per_atom": -0.956, "structure_is_from": "the Materials Project"}], "energy_above_that_mixture_meV_per_atom": 50}, "structure": {"cell": {"a": 10.692, "b": 6.047, "c": 5.06, "beta": 109.23}, "sites": [["In", "4i", 0.2795, 0, 0.8452], ["Rh", "2a", 0, 0, 0], ["Rh", "4h", 0, 0.2538, 0.5], ["O", "4i", 0.1065, 0, 0.4183], ["O", "4i", 0.3935, 0, 0.575], ["O", "8j", 0.1199, 0.2233, 0.9001]], "relaxed_in": "r²SCAN", "before_relaxation": {"source": "a calculated one from the Alexandria database", "space_group": "C2/m", "cell": {"a": 10.776, "b": 6.153, "c": 5.158, "beta": 108.47}, "sites": [["In", "4i", 0.2816, 0, 0.8505], ["Rh", "2a", 0, 0, 0], ["Rh", "4h", 0, 0.253, 0.5], ["O", "4i", 0.1043, 0, 0.4133], ["O", "4i", 0.3936, 0, 0.5766], ["O", "8j", 0.1198, 0.2219, 0.8953]]}}, "notes_on_the_results": {"notes": ["Through its 6 O, In shares edges with 2 In and 3 Rh, and corners with 7 Rh. Through its 6 O, Rh1 shares edges with 2 In and 4 Rh, and corners with 6 In. Through its 6 O, Rh2 shares edges with 2 In and 4 Rh, and corners with 4 In."]}, "run_times": {"relaxation_and_ground_state": ["The learned potential PET-MAD, first guess at the structure, which DFT may not use (13 atoms): 10 s on 4 vCPUs (AMD EPYC).", "r²SCAN single point, 2 runs (13 atoms): 11 s (189 k-points, light settings) and 14 s (60 k-points, spin-polarised) on 4 vCPUs (AMD EPYC).", "r²SCAN single point, 16 runs (spin-polarised): from 5 s (13 atoms, 189 k-points, light settings) to 65 s (26 atoms, 288 k-points) on 16 vCPUs (AMD EPYC), summing to 5.1 min.", "r²SCAN relaxation (13 atoms, 252 k-points, spin-polarised, 6 steps): 21 s on 16 vCPUs (AMD EPYC).", "r²SCAN single point with band energies, 2 runs (13 atoms, 576 k-points, spin-polarised): 17 s (bands at 37 k-points) and 29 s (bands at 397 k-points) on 16 vCPUs (AMD EPYC).", "Together these used 1.7 vCPU-hours."]}}